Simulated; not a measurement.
{"formula": "CaIrPd", "space_group": "Imma", "property": "Mössbauer parameters", "of": {"nucleus": "193Ir"}, "method": {"name": "r²SCAN", "program": "dft", "known_error": "These runs use's own PAW data, which differ from the ground state's."}, "notes": ["Spin–orbit coupling is left out, which can move the gradients at and beside Ir. In our tests it moved some heavy elements' by next to nothing, and Bi's in Bi₂Se₃ by over half."], "structure": {"cell": {"a": 5.135, "b": 5.422, "c": 7.847}, "sites": [["Ca", "4e", 0, 0.25, 0.6197], ["Ir", "4c", 0.25, 0.25, 0.25], ["Pd", "4a", 0, 0, 0]], "relaxed_in": "r²SCAN", "starting_structure": "a calculated one from the Alexandria database"}, "values": {"sites": {"Ir": {"isomer_shift_mm_per_s": 1.4, "quadrupole_splitting_mm_per_s": -2.36, "Vzz_1e21_V_per_m2": -15.0, "asymmetry": 0.38, "Vzz_axis": "at 60° to its shortest bond (to Ir)"}}}, "ground_state": {"method": "r²SCAN", "program": "dft", "energy_above_hull_meV_per_atom": 48, "magnetic_order": "none"}, "notes_on_the_results": {"notes": ["The parameters are for atoms at rest. Velocities are for the γ ray of 73 keV. The splitting has the sign of eQVzz, for the ground level's tabulated quadrupole moment Q of +751 mb (Stone, IAEA, INDC(NDS)-0833, 2021).", "By Löwdin's projections in the DFT code, Ir's d orbitals hold 8.05 electrons, and dxy + dx²−y² − (dxz + dyz)/2 − dz² is +0.12, with z along the axis of Vzz. These counts move charge from anions to cations, so they compare only between sites with like neighbours, and to about 0.03 electron. A positive imbalance makes Vzz more positive, but uneven p orbitals, which aren't counted, often outweigh it.", "The isomer shift is against Ir metal, from the density at the nucleus by a straight line that is fitted to the measured shifts of 7 sites. So few sites make the known error itself unsure, and five of them are complex ions, which we calculated in salts of our own choice."]}, "run_times": {"this_property": ["r²SCAN single point with electric field gradients (6 atoms, 16×16×16 k-mesh): 98 s on 4 vCPUs (Intel Xeon).", "r²SCAN single point with electric field gradients on a coarser k-mesh as a check (6 atoms, 1,728 k-points): 37 s on 4 vCPUs (Intel Xeon).", "r²SCAN single point (6 atoms, 10×10×10 k-mesh): 15 s on 4 vCPUs (AMD EPYC).", "Together these used 10 vCPU-minutes."]}}